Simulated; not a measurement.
{"formula": "GaSeS", "space_group": "P1", "property": "band gap", "method": {"name": "HSE06, without phonons or spin–orbit coupling, but for the values that name the coupling", "program": "dft", "known_error": "In our tests on 150 semiconductors to which it gave 1 to 4 eV, HSE06 missed the measured gap by 0.3 eV on average, and was up to about 1 eV too narrow in ionic ones."}, "notes": ["HSE06's band edges were sought on its k-mesh, at points where the ground state's bands lie at or near their edges, and where its own levels pointed to a narrower gap. So a place that symmetry doesn't fix is usually taken from those bands, and is only rough.", "Coordinates of k are in the reciprocal axes of the conventional cell."], "structure": {"cell": {"a": 3.754, "b": 5.849, "c": 6.846, "alpha": 70.49, "beta": 85.71, "gamma": 80.56}, "sites": [["Ga", "1a", 0, 0, 0], ["Ga", "1a", 0.3156, 0.5752, 0.7415], ["Se", "1a", 0.8247, 0.6757, 0.4974], ["Se", "1a", 0.9075, 0.091, 0.3173], ["S", "1a", 0.1682, 0.5984, 0.0521], ["S", "1a", 0.4832, 0.1596, 0.789]], "relaxed_in": "r²SCAN+rVV10", "starting_structure": "a calculated one from the Alexandria database"}, "values": {"band_gap_eV": 1.84, "gap_type": "indirect, but nearly direct", "valence_top_at": "zone-boundary point k = (0, 0.5, 0)", "conduction_bottom_at": "near k = (0.01, 0.23, −0.1)", "least_direct_gap_eV": 1.85, "least_direct_gap_at": "near k = (0.01, 0.23, −0.1)", "band_gap_with_spin_orbit_eV": 1.82}, "ground_state": {"method": "r²SCAN+rVV10", "program": "dft", "energy_above_hull_meV_per_atom": 92, "band_gap_eV": 1.21, "magnetic_order": "none"}, "notes_on_the_results": {"notes": ["The gap with spin–orbit coupling is HSE06's, less the 0.02 eV that the coupling takes from the gap in r²SCAN on this structure."]}, "run_times": {"this_property": ["HSE06 single point with band energies (6 atoms, 120 k-points, bands at 6 k-points): 22 s on 16 vCPUs (AMD EPYC).", "r²SCAN single point, 2 runs (6 atoms): 9 s (72 k-points) and 21 s (300 k-points) on 4 vCPUs (AMD EPYC).", "r²SCAN single point with band energies (6 atoms, 72 k-points, bands at 250 k-points): 7 s on 16 vCPUs (AMD EPYC).", "r²SCAN single point with band energies, 2 runs (6 atoms, 72 k-points): 9 s (bands at 39 k-points) and 11 s (bands at 60 k-points) on 4 vCPUs (AMD EPYC).", "r²SCAN+SOC single point with band energies (6 atoms, 72 k-points, with a search for the band edges over many further k-points): 21 s on 16 vCPUs (AMD EPYC).", "Together these used 17 vCPU-minutes.", "Of these, the runs added for a study of the band edges with spin–orbit coupling (methods run: r²SCAN, r²SCAN+SOC) used 11 vCPU-minutes.", "A calculation may also rest on runs that weren't added for it."]}}